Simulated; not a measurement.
{"formula": "Ni2Te3O8", "space_group": "C2/c", "property": "surface energy and band edges", "of": {"face": "(0 0 1)", "termination": "O, with Te at 0.36 Å beneath it as cut"}, "method": {"name": "r²SCAN+U (U = 2.4 eV on Ni) on a slab, with HSE06 for the band edges that are marked so", "program": "dft", "known_error": "Magnets with a gap are untested, and on ten faces of other crystals ionisation energies were on average 0.8 eV too low in r²SCAN and 0.4 eV off in HSE06, and up to 1.7 and 1.1 too low. No slab in those tests had a U."}, "notes": ["The slab was started in the crystal's magnetic order, and no other was tried at the face.", "The band edges are the crystal's own, and leave out the face's states in the gap.", "The moments are sizes, for each element's outermost atoms, however deep those lie. Each is within a sphere whose radius is about 0.4 of its atom's shortest bond, so a change in that bond at the face changes the value by that alone.", "The cut breaks 6.1 Ni–O (2.17 Å) and 6.1 Te–O (2.32 Å) bonds per nm², for the two new faces together.", "With a U, the d or f electrons at a face may have several states, and no other was sought.", "The slab is bare and stoichiometric. A learned potential (PET-OMat) chose its cut and starting positions, from which r²SCAN+U relaxed it, with its middle held. A reconstruction may have been missed.", "The values leave out spin–orbit coupling.", "The remaining notes are on the crystal's structure and ground state.", "In our tests on oxides of divalent Mn or Ni, the gap in r²SCAN with a U was mostly too narrow, by up to 1.8 eV.", "r²SCAN+U can choose the wrong magnetic order, or give one to a crystal that really has none."], "values": {"surface_energy_J_per_m2": 0.53, "ionisation_energy_eV": 5.85, "electron_affinity_eV": 2.36, "ionisation_energy_hse06_eV": 6.38, "electron_affinity_hse06_eV": 2.01, "gap_at_face_eV": 3.07, "empty_surface_states_below_conduction_bottom_eV": 0.42, "tensile_surface_stress_averaged_over_directions_N_per_m": 0.2, "outer_atoms_move_out_from_slab_middle_A": {"O": -0.14}, "moment_within_spheres_of_topmost_atoms_μB": {"Ni": 1.66}, "their_moment_within_spheres_in_the_crystal_μB": {"Ni": 1.7}}, "structure": {"cell": {"a": 12.466, "b": 5.219, "c": 11.499, "beta": 98.56}, "sites": [["Ni", "8f", 0.2351, 0.1796, 0.3559], ["Te", "4e", 0, 0.8221, 0.25], ["Te", "8f", 0.1353, 0.1835, 0.0572], ["O", "8f", 0.0815, 0.0515, 0.3539], ["O", "8f", 0.113, 0.1468, 0.6322], ["O", "8f", 0.2014, 0.3447, 0.1966], ["O", "8f", 0.2343, 0.4911, 0.974]], "relaxed_in": "r²SCAN+U (U = 2.4 eV on Ni)", "starting_structure": "a calculated one from the Materials Project", "slab": {"atoms": 104, "thickness_A": 22.7, "surface_cell": {"a": 5.22, "b": 12.47, "gamma": 90.0}}}, "ground_state": {"method": "r²SCAN+U", "program": "dft", "energy_above_hull_meV_per_atom": 0, "magnetic_order": "antiferromagnetic"}, "run_times": {"this_property": ["The learned potential PET-OMat, first guess at the structure, which DFT may not use (52 atoms): 11 s on 4 vCPUs (Intel Xeon).", "The learned potential PET-OMat, screening and relaxations of candidate slabs, 6 runs: from 12 s (at most 96 atoms) to 11 min (at most 196 atoms, 11 faces) on 16 vCPUs, summing to 21 min.", "r²SCAN+U relaxation in a fixed cell, 3 runs (spin-polarised, cell with vacuum): from 3.2 min (156 atoms, 4 k-points, 6 steps) to 7.5 min (104 atoms, 8 k-points, 6 steps) on 16 vCPUs, summing to 14 min.", "r²SCAN+U relaxation in a fixed cell (260 atoms, 4 k-points, spin-polarised, cell with vacuum, 5 steps): 11 min on 32 vCPUs (Intel Xeon).", "r²SCAN+U single point, 7 runs (spin-polarised, cell with vacuum): from 14 s (52 atoms, 3 k-points) to 5.4 min (260 atoms, 4 k-points) on 16 vCPUs, summing to 17 min.", "r²SCAN+U single point, 5 runs (52 atoms, spin-polarised): from 20 s (20 k-points) to 50 s (8 k-points, cell with vacuum) on 16 vCPUs (AMD EPYC), summing to 3.0 min.", "r²SCAN+U single point with band energies, 5 runs (spin-polarised): from 19 s (52 atoms, 12 k-points, bands at 1 k-point) to 14 min (260 atoms, 4 k-points, bands at 14 k-points, cell with vacuum) on 16 vCPUs, summing to 29 min.", "HSE06 single point with band energies (52 atoms, 8 k-points, bands at 4 k-points, spin-polarised): 1.7 min on 32 vCPUs (AMD EPYC).", "HSE06 single point, 3 runs (spin-polarised, cell with vacuum): from 4.9 min (52 atoms, 6 k-points) to 10 min (156 atoms, 2 k-points) on 16 vCPUs, summing to 21 min.", "r²SCAN+U relaxation in a fixed cell, 2 runs (52 atoms, 8 k-points, spin-polarised, cell with vacuum, 6 steps): 67 to 83 s each on 16 vCPUs (AMD EPYC).", "Together these used 35 vCPU-hours.", "These runs were for 3 cuts of its faces together."]}}